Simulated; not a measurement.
{"formula": "Ca6PtAg3", "space_group": "P2_1/m", "property": "Bader charges", "method": {"name": "r²SCAN, with Bader's analysis of the density", "program": "our DFT code", "known_error": "In our tests on over 100 crystals, our DFT code's and VASP's mean charges of an element differed by 0.01 e in the median, and by about 0.3 e at most, in perchlorates, where our DFT code's match a calculation with all the electrons."}, "notes": ["Sites are numbered by element in the order of the structure's list, and are given only where an element's atoms differ by 0.05 e or more.", "A Bader charge is not an oxidation state: in a salt it's usually smaller, and in an alloy it also counts how the atoms share the space.", "Our own script averages the atoms' charges, and gives any maximum of the density on a bond between two like atoms of a non-metal or metalloid to those atoms.", "Electrons between the atoms, as in an electride, count as an atom's unless the density has a maximum there.", "The values leave out spin–orbit coupling."], "values": {"mean_charges_e": {"Ca": 1.27, "Pt": -2.29, "Ag": -1.77}, "charges_of_unlike_sites_e": {"Ca1": 1.17, "Ca2": 1.26, "Ca3": 1.29, "Ca4": 1.34, "Ca5": 1.28, "Ca6": 1.25, "Ag1": -1.89, "Ag2": -1.42, "Ag3": -1.99}, "mean_basin_volumes_Å3": {"Ca": 18.2, "Pt": 43.0, "Ag": 46.9}}, "structure": {"cell": {"a": 11.194, "b": 4.143, "c": 13.492, "beta": 110.54}, "sites": [["Ca", "2e", 0.017, 0.25, 0.3817], ["Ca", "2e", 0.0796, 0.25, 0.9054], ["Ca", "2e", 0.4094, 0.25, 0.5783], ["Ca", "2e", 0.647, 0.25, 0.8841], ["Ca", "2e", 0.6554, 0.25, 0.2116], ["Ca", "2e", 0.7408, 0.25, 0.6721], ["Pt", "2e", 0.4246, 0.25, 0.2858], ["Ag", "2e", 0.1477, 0.25, 0.156], ["Ag", "2e", 0.408, 0.25, 0.9676], ["Ag", "2e", 0.8039, 0.25, 0.466]], "relaxed_in": "r²SCAN", "starting_structure": "a calculated one from the Alexandria database"}, "ground_state": {"method": "r²SCAN", "program": "our DFT code", "energy_above_hull_meV_per_atom": 83, "magnetic_order": "none"}, "run_times": {"this_property": ["Our DFT code, r²SCAN single point with Bader charges (20 atoms, 160 k-points): 74 s on 16 vCPUs (Intel Xeon)."]}}